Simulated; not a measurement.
{"formula": "Fe3Ni12Ga", "space_group": "P4/mmm", "property": "magnetic ground state among collinear orders", "method": {"name": "r²SCAN", "program": "dft", "known_error": "On metals of V to Ni other than oxides and halides in our tests, it told rightly whether a magnet has a net moment or is an antiferromagnet in 82 of 96, made strong magnets' net moments 14% too large on average, and gave moments to 13 of 22 that have no magnetic order. Its competing phases and elements may have used any of our builds. Put on one zero, their energies agreed within 0.13 meV per atom in nine of ten, but about one magnetic run in fifty ended in another state."}, "notes": ["The moments are spins alone, and a site's is that within a sphere whose radius is about 0.4 of its atom's shortest bond.", "A label such as Fe1 counts that element's sites, in the structure's order.", "Moments that are too large can reverse the polarisation's sign, as they do in iron.", "In our tests r²SCAN made most magnetic metals' net moments too large, a few by over half. A weak moment can be several times too large, and even a large one may not be real."], "caution": "Some of these results are doubtful; see the notes after them.", "structure": {"cell": {"a": 3.521, "c": 14.065}, "sites": [["Fe", "1a", 0, 0, 0], ["Fe", "2g", 0, 0, 0.2499], ["Ni", "1c", 0.5, 0.5, 0], ["Ni", "1d", 0.5, 0.5, 0.5], ["Ni", "2h", 0.5, 0.5, 0.2488], ["Ni", "4i", 0, 0.5, 0.1245], ["Ni", "4i", 0, 0.5, 0.3722], ["Ga", "1b", 0, 0, 0.5]], "relaxed_in": "r²SCAN", "starting_structure": "a calculated one from the Alexandria database"}, "values": {"magnetic_order": "ferromagnetic", "kind_of_order_is_decided_in_this_method": true, "net_moment_μB_per_formula_unit": 16.99, "magnetisation_T": 1.14, "site_moments_μB": {"Fe1": 3.19, "Fe2": 3.19, "Ni1": 0.8, "Ni2": 0.44, "Ni3": 0.78, "Ni4": 0.81, "Ni5": 0.63}, "spin_polarisation_at_fermi_level_percent": -44, "list_of_orders": [{"order": "parallel spins", "energy_meV_per_magnetic_atom": 0}, {"order": "spins opposed in none of the Fe1–Fe2 pairs at 3.51 Å, none of the Fe1–Fe1 pairs at 3.52 Å and 1/6 of the Fe2–Fe2 pairs at 7.04 Å", "energy_meV_per_magnetic_atom": 9.1}, {"order": "spins opposed in none of the Fe1–Fe2 pairs at 3.51 Å, 1/4 of the Fe1–Fe1 pairs at 3.52 Å and 1/3 of the Fe2–Fe2 pairs at 7.04 Å", "energy_meV_per_magnetic_atom": 56}, {"order": "spins opposed in all of the Fe1–Fe2 pairs at 3.51 Å, none of the Fe1–Fe1 pairs at 3.52 Å and none of the Fe2–Fe2 pairs at 7.04 Å", "energy_meV_per_magnetic_atom": 61}]}, "ground_state": {"method": "r²SCAN", "program": "dft", "energy_above_hull_meV_per_atom": 0}, "notes_on_the_results": {"notes": ["By their coarse meshes of k-points, the list's energies can be several meV off.", "The polarisation is averaged over about 0.1 eV, and is negative since it favours the minority spin.", "This is the lowest state found from 16 collinear starts. The list's distances and energies, per magnetic atom, are from rougher runs with fewer k-points, on the structure relaxed from parallel spins. With the two compared states relaxed and with the full k-points, the best other state lies 8.6 meV per magnetic atom higher. The list leaves out further states, from +70 up. The atoms that count as magnetic here are all of the Fe and 11/12 of the Ni."]}}